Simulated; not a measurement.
{"formula": "Mg4In5Al", "space_group": "P4/mmm", "property": "relaxed structure and formation energy", "method": {"name": "r²SCAN", "program": "dft", "known_error": "On alloys and other crystals with few anions or none in our tests, it missed measured formation enthalpies by 0.05 eV per atom and volumes by 1.5% on average. Its competing phases and elements may have used any of our builds. Put on one zero, their energies agreed within 0.13 meV per atom in nine of ten, but about one magnetic run in fifty ended in another state."}, "notes": ["The hull is built from a list of measured and predicted phases of these elements, in the same method. Most of those were relaxed by a learned potential and then loosely by DFT, which in a few left the potential's cell as it was.", "The states at the Fermi level are averaged over about 0.1 eV.", "A label such as Mg1 counts that element's sites, in the structure's order.", "The formation energy is relative to hcp Mg, tetragonal In and fcc Al.", "Our list of phases has no other structure of this formula, so none was compared."], "values": {"formation_energy_eV_per_atom": -0.068, "energy_above_hull_meV_per_atom": 45, "cohesive_energy_eV_per_atom": 2.31, "band_gap_eV": 0.0, "states_at_fermi_level_per_eV_per_atom": 0.38, "unenhanced_sommerfeld_coefficient_mJ_per_K2_per_mol_of_atoms": 0.9, "density_g_per_cm3": 5.18, "volume_Å3_per_atom": 22.39, "magnetic_order": "none", "dimensions_of_bonding": 3, "is_polar": false, "nearest_neighbours_Å": {"In–Al": 3.07, "Mg–In": 3.15}, "neighbours": {"Mg1": "8 In (4 at 3.15 and 4 at 3.16 Å) and 4 Mg at 3.21 Å [cuboctahedron]", "Mg2": "8 In (4 at 3.15 and 4 at 3.18 Å) and 4 Mg at 3.21 Å [cuboctahedron]", "In1": "8 Mg at 3.16 Å and 4 In at 3.21 Å [cuboctahedron]", "In2": "8 Mg at 3.15 Å and 4 In at 3.21 Å [cuboctahedron]", "In3": "4 Al at 3.07 Å, 4 Mg at 3.18 Å and 4 In at 3.21 Å [cuboctahedron]", "Al": "8 In at 3.07 Å and 4 Al at 3.21 Å [cuboctahedron]"}, "lowest_mixture_of_other_formulas": [{"formula": "Mg3In4", "space_group": "Cmmm", "share_of_atoms": 0.7, "formation_energy_eV_per_atom": -0.123, "structure_is_by_analogy": true}, {"formula": "MgIn", "space_group": "P4/mmm", "share_of_atoms": 0.2, "formation_energy_eV_per_atom": -0.136, "structure_is_from": "the Materials Project"}, {"formula": "Al", "share_of_atoms": 0.1}], "energy_above_that_mixture_meV_per_atom": 45}, "structure": {"cell": {"a": 3.215, "c": 21.661}, "sites": [["Mg", "2g", 0, 0, 0.101], ["Mg", "2g", 0, 0, 0.3022], ["In", "1c", 0.5, 0.5, 0], ["In", "2h", 0.5, 0.5, 0.2016], ["In", "2h", 0.5, 0.5, 0.4045], ["Al", "1b", 0, 0, 0.5]], "relaxed_in": "r²SCAN", "before_relaxation": {"source": "a calculated one from the Alexandria database", "space_group": "P4/mmm", "cell": {"a": 3.418, "c": 19.988}, "sites": [["Mg", "2g", 0, 0, 0.1006], ["Mg", "2g", 0, 0, 0.3011], ["In", "1c", 0.5, 0.5, 0], ["In", "2h", 0.5, 0.5, 0.2007], ["In", "2h", 0.5, 0.5, 0.405], ["Al", "1b", 0, 0, 0.5]]}}, "notes_on_the_results": {"notes": ["DFT reaches this structure both by itself and after a learned potential has taken the relaxation's first steps. No distortion of lower symmetry was looked for, except any that an order of spins or orbitals brings, so the crystal may be unstable against one.", "No moments survive from a start with parallel spins."]}, "run_times": {"relaxation_and_ground_state": ["The learned potential PET-MAD, first guess at the structure, which DFT may not use (10 atoms): 11 s on 4 vCPUs (AMD EPYC).", "r²SCAN single point, 5 runs (10 atoms): from 11 s (144 k-points, light settings) to 49 s (484 k-points) on 4 vCPUs (Intel Xeon), summing to 1.8 min.", "r²SCAN relaxation, 2 runs (10 atoms): 7 s (196 k-points, 7 steps) and 10 s (484 k-points, 4 steps) on 16 vCPUs (AMD EPYC).", "r²SCAN relaxation, 3 runs (10 atoms): from 10 s (72 k-points, 3 steps) to 20 s (64 k-points, 8 steps) on 4 vCPUs (Intel Xeon), summing to 49 s.", "r²SCAN single point with band energies (10 atoms, 196 k-points, bands at 120 k-points): 7 s on 16 vCPUs (AMD EPYC).", "Together these used 18 vCPU-minutes."]}}